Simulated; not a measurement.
{"series": "Responses to fields and strains: ZrO2 with 4 Ga on cation sites and 2 anion vacancies, in a cell of 32 formula units, as a (111) film", "what_changes": "the strain", "about": "These values are gathered from the members' own records, and the series may have further members that aren't given here. A pair of members is compared in the methods that have both. The methods disagree on it if two put it in opposite orders, each by more than any stated margin, and it's otherwise too close to tell if one is within that margin. Signs are counted likewise. A percentage is null where the mean size is within the margin. Agreement between methods doesn't show that they're right.", "quantities": [{"quantity": "the polar phase's static permittivity normal to the film", "methods_and_checks": ["DFT, for one domain at 0 K, from structures that the learned potential PET-MAD proposed. Each functional has its own relaxations. Against measurements, the static permittivity of stress-free cells in r²SCAN+rVV10 had errors of −31 to +145% (8 values) in HfO2 and its alloys and −11 to +27% (6 values) in ZrO2 and its alloys."], "members": [{"member": "-2%", "note": "No value in r²SCAN+rVV10. It relaxed to a structure nearer to the tetragonal phase."}, {"member": "0%", "note": "In every method the polar cell lies 29 to 35% of the way from the pure phase to the tetragonal phase, so its piezoelectric constants can be far from an undistorted one's.", "r²SCAN+rVV10": 38.7, "r²SCAN": 35.4, "PBEsol": 38.2, "LDA": 41.1}, {"member": "2%", "note": "In every method the polar cell lies 42 to 44% of the way from the pure phase to the tetragonal phase, so its piezoelectric constants can be far from an undistorted one's.", "r²SCAN+rVV10": 28.6, "r²SCAN": 28.5, "PBEsol": 30.0}], "agreement": {"margin": 0.4, "all methods": {"on_each_member's_sign": {"agree": 2, "disagree": 0}, "on_each_pair's_order": {"agree": 1, "disagree": 0}}, "r²SCAN against r²SCAN+rVV10": {"on_each_member's_sign": {"agree": 2, "disagree": 0}, "on_each_pair's_order": {"agree": 1, "disagree": 0}, "mean_difference": -1.7, "mean_absolute_difference_as_percent_of_the_mean_size": 5.1, "mean_absolute_difference_in_changes_between_members_as_percent_of_their_mean_size": 31.7}, "PBEsol against r²SCAN+rVV10": {"on_each_member's_sign": {"agree": 2, "disagree": 0}, "on_each_pair's_order": {"agree": 1, "disagree": 0}, "mean_difference": 0.45, "mean_absolute_difference_as_percent_of_the_mean_size": 2.8, "mean_absolute_difference_in_changes_between_members_as_percent_of_their_mean_size": 18.8}}}, {"quantity": "the polar phase's e33, in C/m²", "methods_and_checks": ["DFT, for one domain at 0 K, from structures that the learned potential PET-MAD proposed. Each functional has its own relaxations. Signs are for an axis along the polarisation, as counted from the fluorite structure. This quantity wasn't checked against measurements in HfO2 or ZrO2."], "members": [{"member": "-2%", "note": "No value in r²SCAN+rVV10. It relaxed to a structure nearer to the tetragonal phase."}, {"member": "0%", "note": "In every method the polar cell lies 29 to 35% of the way from the pure phase to the tetragonal phase, so its piezoelectric constants can be far from an undistorted one's.", "r²SCAN": -0.93, "PBEsol": -0.96, "LDA": -1.47}, {"member": "2%", "note": "In every method the polar cell lies 42 to 44% of the way from the pure phase to the tetragonal phase, so its piezoelectric constants can be far from an undistorted one's.", "r²SCAN": -0.94, "PBEsol": -0.87}]}, {"quantity": "the polar phase's d33 with its plane clamped, in pm/V", "methods_and_checks": ["DFT, for one domain at 0 K, from structures that the learned potential PET-MAD proposed. Each functional has its own relaxations. Signs are for an axis along the polarisation, as counted from the fluorite structure. This quantity wasn't checked against measurements in HfO2 or ZrO2."], "members": [{"member": "-2%", "note": "No value in r²SCAN+rVV10. It relaxed to a structure nearer to the tetragonal phase."}, {"member": "0%", "note": "In every method the polar cell lies 29 to 35% of the way from the pure phase to the tetragonal phase, so its piezoelectric constants can be far from an undistorted one's.", "r²SCAN": -2.6, "PBEsol": -2.28, "LDA": -3.02}, {"member": "2%", "note": "In every method the polar cell lies 42 to 44% of the way from the pure phase to the tetragonal phase, so its piezoelectric constants can be far from an undistorted one's.", "r²SCAN": 1.16, "PBEsol": 1.93}]}, {"quantity": "the tetragonal phase's static permittivity normal to the film, with its fourfold axis at about 55° to the film's normal", "methods_and_checks": ["DFT, for one domain at 0 K, from structures that the learned potential PET-MAD proposed. Each functional has its own relaxations. Against measurements, the static permittivity of stress-free cells in r²SCAN+rVV10 had errors of −31 to +145% (8 values) in HfO2 and its alloys and −11 to +27% (6 values) in ZrO2 and its alloys."], "members": [{"member": "-2%", "note": "In every method the tetragonal cell has distorted with the cell's own period, and only 33 to 38% of the Hf and Zr that could have eight bonds keep them. That can halve its permittivity.", "r²SCAN+rVV10": 25.8, "r²SCAN": 26.2, "PBEsol": 27.3, "LDA": 27.0}, {"member": "0%", "note": "In every method the tetragonal cell has distorted with the cell's own period, and only 43 to 57% of the Hf and Zr that could have eight bonds keep them. That can halve its permittivity.", "r²SCAN+rVV10": 26.1, "r²SCAN": 26.7, "PBEsol": 28.1, "LDA": 38.2}, {"member": "2%", "note": "In every method the tetragonal cell has distorted with the cell's own period, and only 33% of the Hf and Zr that could have eight bonds keep them. That can halve its permittivity.", "r²SCAN+rVV10": 31.4, "r²SCAN": 39.5, "PBEsol": 37.6, "LDA": 28.6}], "agreement": {"margin": 0.3, "all methods": {"on_each_member's_sign": {"agree": 3, "disagree": 0}, "on_each_pair's_order": {"agree": 1, "disagree": 1, "too_close_to_tell": 1}}, "r²SCAN against r²SCAN+rVV10": {"on_each_member's_sign": {"agree": 3, "disagree": 0}, "on_each_pair's_order": {"agree": 2, "disagree": 0, "too_close_to_tell": 1}, "mean_difference": 3.03, "mean_absolute_difference_as_percent_of_the_mean_size": 10.9, "mean_absolute_difference_in_changes_between_members_as_percent_of_their_mean_size": 137.5}, "PBEsol against r²SCAN+rVV10": {"on_each_member's_sign": {"agree": 3, "disagree": 0}, "on_each_pair's_order": {"agree": 2, "disagree": 0, "too_close_to_tell": 1}, "mean_difference": 3.23, "mean_absolute_difference_as_percent_of_the_mean_size": 11.6, "mean_absolute_difference_in_changes_between_members_as_percent_of_their_mean_size": 83.9}, "LDA against r²SCAN+rVV10": {"on_each_member's_sign": {"agree": 3, "disagree": 0}, "on_each_pair's_order": {"agree": 1, "disagree": 1, "too_close_to_tell": 1}, "mean_difference": 3.5, "mean_absolute_difference_as_percent_of_the_mean_size": 19.3, "mean_absolute_difference_in_changes_between_members_as_percent_of_their_mean_size": 266.1}}}, {"quantity": "the monoclinic phase's static permittivity normal to the film, with its long axis (when stress-free) at about 55° to the film's normal, its twofold axis at about 55° to the film's normal and the normal within its acute angle", "methods_and_checks": ["DFT, for one domain at 0 K, from structures that the learned potential PET-MAD proposed. Each functional has its own relaxations. Against measurements, the static permittivity of stress-free cells in r²SCAN+rVV10 had errors of −31 to +145% (8 values) in HfO2 and its alloys and −11 to +27% (6 values) in ZrO2 and its alloys."], "members": [{"member": "-2%", "note": "In every method the monoclinic cell lies 25 to 31% of the way from the pure phase to the tetragonal phase, so its permittivity can be far from an undistorted one's.", "r²SCAN+rVV10": 20.9, "r²SCAN": 20.7, "PBEsol": 21.5}, {"member": "0%", "note": "In r²SCAN+rVV10, r²SCAN and LDA the monoclinic cell lies 26 to 27% of the way from the pure phase to the tetragonal phase, so its permittivity can be far from an undistorted one's.", "r²SCAN+rVV10": 21.2, "r²SCAN": 21.4, "PBEsol": 22.1, "LDA": 21.3}], "agreement": {"margin": 0.2, "all methods": {"on_each_member's_sign": {"agree": 2, "disagree": 0}, "on_each_pair's_order": {"agree": 1, "disagree": 0}}, "r²SCAN against r²SCAN+rVV10": {"on_each_member's_sign": {"agree": 2, "disagree": 0}, "on_each_pair's_order": {"agree": 1, "disagree": 0}, "mean_difference": 0.0, "mean_absolute_difference_as_percent_of_the_mean_size": 1.0, "mean_absolute_difference_in_changes_between_members_as_percent_of_their_mean_size": 133.3}, "PBEsol against r²SCAN+rVV10": {"on_each_member's_sign": {"agree": 2, "disagree": 0}, "on_each_pair's_order": {"agree": 1, "disagree": 0}, "mean_difference": 0.75, "mean_absolute_difference_as_percent_of_the_mean_size": 3.6, "mean_absolute_difference_in_changes_between_members_as_percent_of_their_mean_size": 100.0}}}]}